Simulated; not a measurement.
{"formula": "ZrGeSe3S", "space_group": "Cmc2_1", "property": "Seebeck coefficient against doping and temperature", "of": {"carriers": "holes"}, "method": {"name": "Boltzmann equation at a constant relaxation time, on r²SCAN's bands with spin–orbit coupling and without rVV10", "program": "The DFT code and BoltzTraP2 26.3.1", "known_error": "In our tests on 18 doped crystals with gaps under 1 eV in r²SCAN, it missed 76 measured coefficients by 24 μV/K in the median, and nine in ten by under 100. Our checks add no k-points between the lines that a note describes, so a value can occasionally be off by several times what they show, above all where many bands cross near an edge, as in a supercell."}, "notes": ["Each mass is that of one parabolic band with as many holes and the same conductivity or Seebeck coefficient. Those are of the holes alone, and count the undoped crystal's own among them.", "The values without an axis are for grains of all orientations side by side.", "While one sign of carrier conducts, the coefficient depends on how the relaxation time changes with energy, and not on its length. The second set of values has scattering in proportion to the density of states, which in doped crystals missed measurements by more, nearly always falling short, and sometimes had the wrong sign.", "The highest power factor is sought among the dopings of 10¹⁷ to 10²¹ per cm³ that give the coefficient the carriers' own sign, and leave the Fermi level within 0.5 eV of the gap.", "Doping only moves the Fermi level in the static crystal's bands, which is crude at 10²¹ per cm³. Phonon drag and polarons are left out, and whether the crystal can be so doped or so heated isn't calculated."], "caution": "Some of these results are doubtful; see the notes after them.", "values": {"net_doping_per_cm3": [1e+18, 1e+19, 1e+20, 1e+21], "seebeck_coefficient_microvolt_per_K": {"300 K": [433, 241, 86, 23], "600 K": [528, 332, 153, 47], "900 K": [393, 387, 204, 73]}, "seebeck_coefficient_with_scattering_by_density_of_states_microvolt_per_K": {"300 K": [383, 192, 47, -12], "600 K": [468, 273, 96, -4], "900 K": [452, 322, 136, 9]}, "seebeck_coefficient_by_axis_microvolt_per_K": {"a": {"300 K": [444, 252, 98, 39], "600 K": [548, 353, 175, 77], "900 K": [143, 414, 238, 116]}, "b": {"300 K": [437, 244, 88, -24], "600 K": [526, 330, 147, -23], "900 K": [446, 372, 181, -8]}, "c": {"300 K": [428, 236, 81, 24], "600 K": [521, 324, 146, 42], "900 K": [532, 381, 195, 57]}}, "conductivity_over_relaxation_time_1e18_per_ohm_m_s": {"300 K": [0.049, 0.48, 4.2, 23], "600 K": [0.042, 0.42, 3.8, 22], "900 K": [0.052, 0.36, 3.4, 21]}, "conductivity_over_relaxation_time_by_axis_1e18_per_ohm_m_s": {"a": {"300 K": [0.028, 0.28, 2.8, 25], "600 K": [0.028, 0.28, 2.7, 24], "900 K": [0.049, 0.27, 2.7, 25]}, "b": {"300 K": [0.029, 0.28, 2.6, 9.3], "600 K": [0.026, 0.25, 2.3, 8.2], "900 K": [0.028, 0.21, 1.9, 7.2]}, "c": {"300 K": [0.089, 0.87, 7.3, 36], "600 K": [0.074, 0.73, 6.4, 34], "900 K": [0.077, 0.61, 5.5, 31]}}, "undoped_seebeck_coefficient_microvolt_per_K": {"600 K": 54, "900 K": 36}, "undoped_seebeck_coefficient_with_scattering_by_density_of_states_microvolt_per_K": {"600 K": 505, "900 K": 345}, "undoped_seebeck_coefficient_by_axis_microvolt_per_K": {"a": {"600 K": -498, "900 K": -350}, "b": {"600 K": 196, "900 K": 203}, "c": {"600 K": 650, "900 K": 493}}, "undoped_conductivity_over_relaxation_time_1e18_per_ohm_m_s": {"600 K": 0.0011, "900 K": 0.035}, "undoped_conductivity_over_relaxation_time_by_axis_1e18_per_ohm_m_s": {"a": {"600 K": 0.0015, "900 K": 0.051}, "b": {"600 K": 0.00062, "900 K": 0.017}, "c": {"600 K": 0.0013, "900 K": 0.037}}, "undoped_carriers_of_each_sign_per_cm3": {"600 K": 1.5e+16, "900 K": 5.3e+17}, "fermi_level_below_the_valence_band_top_eV": {"300 K": [-0.07, 0.0, 0.11, 0.39], "600 K": [-0.19, -0.07, 0.08, 0.38], "900 K": [-0.33, -0.16, 0.04, 0.36]}, "conductivity_mass_in_electron_masses": {"300 K": [0.58, 0.59, 0.67, 1.2], "600 K": [0.66, 0.67, 0.74, 1.3], "900 K": [0.77, 0.78, 0.84, 1.3]}, "seebeck_mass_in_electron_masses": {"300 K": [0.63, 0.63, 0.65, 0.76], "600 K": [0.65, 0.66, 0.68, 0.78], "900 K": [0.69, 0.69, 0.71, 0.83]}, "highest_power_factor_over_relaxation_time_1e10_W_per_m_K2_s": {"300 K": 3.5, "600 K": 9.0, "900 K": 15}, "doping_at_that_power_factor_per_cm3": {"300 K": 4e+19, "600 K": 1e+20, "900 K": 2e+20}, "seebeck_coefficient_at_that_power_factor_microvolt_per_K": {"300 K": 136, "600 K": 143, "900 K": 150}, "gap_of_these_bands_eV": 0.88}, "structure": {"cell": {"a": 3.7, "b": 14.892, "c": 10.46}, "sites": [["Zr", "4a", 0, 0.1506, 0], ["Ge", "4a", 0, 0.2769, 0.2042], ["Se", "4a", 0, 0.1158, 0.7324], ["Se", "4a", 0, 0.2228, 0.4255], ["Se", "4a", 0, 0.4842, 0.4804], ["S", "4a", 0, 0.4042, 0.6603]], "relaxed_in": "r²SCAN+rVV10", "starting_structure": "a calculated one from the Open Quantum Materials Database"}, "ground_state": {"method": "r²SCAN+rVV10", "program": "dft", "energy_above_hull_meV_per_atom": 52, "magnetic_order": "none"}, "notes_on_the_results": {"notes": ["The undoped crystal's own electrons and holes change the coefficient by 10 μV/K or more up to 10¹⁸ per cm³ at 900 K, and the second set's often at heavier doping and lower temperature too. Those values hang on the gap, and on giving electrons and holes the same relaxation time. r²SCAN usually makes a gap too narrow. HSE06 gives these bands a gap of 1.24 eV.", "The bands have a gap of 0.88 eV, against a gap of 0.90 eV without spin–orbit coupling.", "Within 0.3 eV of their top, the valence bands have maxima at the zone-boundary point k = (0, 1, 0) (one valley). Here k is in the reciprocal axes of the conventional cell. Valleys with a barrier of under 15 meV between them count as one. Where two bands cross, the interpolation can make the crossing look like a valley.", "The sums count the calculated bands' states within 1.2 eV of the band edges, with BoltzTraP2's limit on the Fermi function's argument (fd._FD_XMAX) set to 60. For the second set, our script finds the mean squared velocity at each energy in bins of 0.005 meV, on up to eight randomly shifted k-meshes.", "BoltzTraP2 interpolated the bands from 418 k-points that symmetry leaves distinct, and misses further points near the edges by about 1 meV. The crystal's lattice planes lie up to 10.5 Å apart, so each k-point near a band edge was put on a line of 12 across the zone, at right angles to those planes. As a check, the sums were repeated with lines of half as many, and with a Fourier series that is smoother from one line to the next, each time with other random shifts. That changes the given tables of Seebeck coefficients and conductivities by 3% or less, with a coefficient's size taken as at least 86 μV/K and at most 500.", "The undoped values hang on the gap, and the coefficient above all on the assumption that electrons and holes have the same relaxation time. At 600 K they hold only for a perfect crystal, since a real one's defects can outnumber so few carriers. At 300 K so few carriers cross the gap that they aren't given.", "The remaining notes are on the crystal's structure and ground state.", "At its size, the gap in r²SCAN+rVV10 is typically 20 to 40% too narrow, by our tests, and can be under half the real one."]}, "run_times": {"this_property": ["r²SCAN single point, 2 runs (12 atoms): 24 s (48 k-points) and 40 s (144 k-points) on 4 vCPUs (Intel Xeon).", "r²SCAN single point with band energies (12 atoms, 96 k-points, bands at 100 k-points): 27 s on 16 vCPUs (Intel Xeon).", "r²SCAN single point with band energies (12 atoms, 96 k-points, bands at 8 k-points): 39 s on 4 vCPUs (Intel Xeon).", "r²SCAN+SOC single point with band energies, 3 runs (12 atoms, 80 k-points): from 63 s (bands at 34 k-points) to 99 s (bands at 132 k-points) on 16 vCPUs (Intel Xeon), summing to 4.3 min.", "r²SCAN+SOC single point with band energies (12 atoms, 80 k-points, bands at 200 k-points): 3.4 min on 16 vCPUs (Intel Xeon).", "BoltzTraP2, band interpolation and Boltzmann transport, 3 runs (12 atoms, 18 bands): from 20 s to 22 s (both of those: 418 irreducible k-points) on 4 vCPUs (AMD EPYC), summing to 63 s.", "BoltzTraP2, band interpolation and search for valleys (12 atoms, 18 bands, 224 irreducible k-points): 2 s on 4 vCPUs (AMD EPYC).", "Together these used 2.3 vCPU-hours."]}}